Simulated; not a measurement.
{"material": "amorphous Nb₂O₅ on InAs", "family": "amorphous insulators on silicon, germanium and other cubic channels", "design": {"channel": "InAs", "host": "Nb", "guest": null, "share": 0.2, "nitrogen": 0}, "what": "one periodic stack of amorphous Nb₂O₅ and InAs(001), with two interfaces", "formula": "In48Nb42As40O117", "method": "A stack is periodic, with two abrupt interfaces on InAs(001), and has no native oxide, interlayer, hydrogen or fixed charge. Both of the channel's faces end in In. The insulator has just enough extra anions to take the electrons of the faces' cut bonds. The insulator was melted and quenched between the faces by the learned potential PET-MAD, with every mass set to 25 u, under restraints that keep the channel whole, its back bonds free of anions, the anions apart and the film unpolarised. Then r²SCAN relaxed it for up to about eight steps at one k-point, with the channel's inner planes held, and lined up the two sides by the potentials at their atoms. The insulator's edges are medians over 6 cells of the glass alone, which PET-MAD quenched and r²SCAN relaxed. They are from PBE0 with 1/ε∞ of exact exchange, in one snapshot of PET-MAD's zero-point and 300 K vibrations. The channel's edges are HSE06's at r²SCAN's lattice, with the valence edge raised as spin–orbit coupling raises r²SCAN's. The code is our DFT code, but for the channel's lattice and spin–orbit shift and the glass's ε∞, which are VASP's.", "check_against_measurements": {"summary": "This method failed its check, against internal photoemission from one group on 12 channels and photoemission from seven groups on silicon. Between channels, a change in the insulator's conduction edge over the channel's valence edge was 0.68 eV off (root mean square), where 0.5 was allowed and predicting no change gives 0.70. A change of insulator was 0.69 eV off for electrons, against 0.64, and 0.87 for holes, against 0.92. Without silica, both were about twice as far off as predicting no change. Against internal photoemission, the conduction edges of insulators other than silica lay 0.5 eV too low on silicon, on average, and 0.5 eV too high on germanium. Barriers for holes were 0.7 eV too high on average, and Al₂O₃'s and HfO₂'s on silicon 0.9 to 2.3 eV too high. Nine of the alloy channels weren't compared, SiGe among them. The channel's gap, which the barrier for electrons subtracts, is unchecked, as are the density, the permittivity and the bonds.", "properties": {}}, "caveats": ["The potential feels no long-range field, and it sets where the ions near the interface end up, and so the interface's dipole. Melting eight pairs again in r²SCAN moved their mean barriers by up to 0.7 eV, and the standard errors leave that out.", "A stack has a gap if r²SCAN gives it over 0.3 eV at its one k-point. The others are averaged in, and the mean is unsound if they are the majority.", "By our own rule, a cell is partly crystallised if its cations' strongest Bragg peak is over half a perfect crystal's. Glassy ones have 0.15 to 0.4 of it, and some lie between.", "The hybrid's gaps of these glasses can miss those of real films by about 2 eV either way. Silica's is 9.9 eV against a measured 8.9 (Afanas'ev and Stesmans, 2000)."], "this_stack": {"electron_barrier_ev": 2.217, "hole_barrier_ev": 2.815, "r2scan_gap_at_one_k_point_ev": 1.287}, "mean_of_all_stacks": {"electron_barrier_ev": 1.996, "hole_barrier_ev": 3.036, "percent_with_a_gap": 100.0}, "partly_crystallised": false, "strongest_bragg_peak_of_the_cations": 0.193, "mean_atom_of_the_channel_faces": {"bonds_to_insulator_anions": 2.438, "bonds_to_insulator_cations": 0.125, "bonds_along_the_face": 0.0, "share_with_under_four_bonds": 0.0}, "largest_force_left_ev_angstrom": 0.209, "quench_ps": 13.8, "structure_from_learned_potential": {"lattice_angstrom": [[12.219, 0.0, 0.0], [0.0, 12.219, 0.0], [0.0, 0.0, 41.849]], "sites_fractional": [["In", 0.9978, 0.0107, 0.3609], ["In", 0.2554, 0.2141, 0.3703], ["In", 0.0096, 0.4933, 0.3583], ["In", 0.298, 0.7849, 0.3669], ["In", 0.5073, 0.9891, 0.3557], ["In", 0.713, 0.2313, 0.3726], ["In", 0.516, 0.5259, 0.3681], ["In", 0.7704, 0.7789, 0.3558], ["As", 0.1395, 0.3584, 0.3296], ["As", 0.372, 0.1184, 0.3263], ["As", 0.1356, 0.8765, 0.3312], ["As", 0.3711, 0.6245, 0.3306], ["As", 0.6229, 0.3776, 0.3326], ["As", 0.8646, 0.1416, 0.3301], ["As", 0.6336, 0.8759, 0.318], ["As", 0.8751, 0.6202, 0.3268], ["In", 0.0008, 0.2524, 0.2926], ["In", 0.2457, 0.9968, 0.2907], ["In", 0.0064, 0.752, 0.2932], ["In", 0.2469, 0.4961, 0.2926], ["In", 0.4996, 0.2533, 0.2931], ["In", 0.7621, 0.0133, 0.2896], ["In", 0.4947, 0.7423, 0.2909], ["In", 0.7462, 0.4965, 0.292], ["As", 0.125, 0.125, 0.2555], ["As", 0.375, 0.375, 0.2555], ["As", 0.125, 0.625, 0.2555], ["As", 0.375, 0.875, 0.2555], ["As", 0.625, 0.125, 0.2555], ["As", 0.875, 0.375, 0.2555], ["As", 0.625, 0.625, 0.2555], ["As", 0.875, 0.875, 0.2555], ["In", 0.0, 0.0, 0.219], ["In", 0.25, 0.25, 0.219], ["In", 0.0, 0.5, 0.219], ["In", 0.25, 0.75, 0.219], ["In", 0.5, 0.0, 0.219], ["In", 0.75, 0.25, 0.219], ["In", 0.5, 0.5, 0.219], ["In", 0.75, 0.75, 0.219], ["As", 0.125, 0.375, 0.1825], ["As", 0.375, 0.125, 0.1825], ["As", 0.125, 0.875, 0.1825], ["As", 0.375, 0.625, 0.1825], ["As", 0.625, 0.375, 0.1825], ["As", 0.875, 0.125, 0.1825], ["As", 0.625, 0.875, 0.1825], ["As", 0.875, 0.625, 0.1825], ["In", 0.0, 0.25, 0.146], ["In", 0.25, 0.0, 0.146], ["In", 0.0, 0.75, 0.146], ["In", 0.25, 0.5, 0.146], ["In", 0.5, 0.25, 0.146], ["In", 0.75, 0.0, 0.146], ["In", 0.5, 0.75, 0.146], ["In", 0.75, 0.5, 0.146], ["As", 0.125, 0.125, 0.1095], ["As", 0.375, 0.375, 0.1095], ["As", 0.125, 0.625, 0.1095], ["As", 0.375, 0.875, 0.1095], ["As", 0.625, 0.125, 0.1095], ["As", 0.875, 0.375, 0.1095], ["As", 0.625, 0.625, 0.1095], ["As", 0.875, 0.875, 0.1095], ["In", 0.9926, 0.0069, 0.0739], ["In", 0.2493, 0.248, 0.0719], ["In", 0.9993, 0.5016, 0.0739], ["In", 0.2519, 0.7498, 0.0712], ["In", 0.4944, 0.0037, 0.0724], ["In", 0.7507, 0.2491, 0.0734], ["In", 0.4941, 0.5068, 0.0759], ["In", 0.7429, 0.7591, 0.0708], ["As", 0.1269, 0.3809, 0.037], ["As", 0.3673, 0.1215, 0.0318], ["As", 0.1184, 0.8856, 0.0388], ["As", 0.3861, 0.625, 0.0362], ["As", 0.6198, 0.383, 0.0417], ["As", 0.8721, 0.1276, 0.0344], ["As", 0.6217, 0.8969, 0.0331], ["As", 0.876, 0.6255, 0.0371], ["In", 0.9948, 0.265, 0.0016], ["In", 0.2487, 0.9768, 0.9957], ["In", 0.011, 0.7473, 0.0017], ["In", 0.2536, 0.5027, 0.9995], ["In", 0.4943, 0.2689, 0.0039], ["In", 0.7338, 0.0409, 0.9918], ["In", 0.5001, 0.7634, 0.9971], ["In", 0.7249, 0.519, 0.0039], ["Nb", 0.6111, 0.4088, 0.4429], ["O", 0.956, 0.3996, 0.3986], ["Nb", 0.0749, 0.3335, 0.8138], ["O", 0.0188, 0.3504, 0.7617], ["O", 0.6712, 0.9267, 0.8311], ["Nb", 0.8635, 0.0463, 0.9085], ["O", 0.3405, 0.915, 0.4637], ["O", 0.326, 0.4575, 0.4722], ["O", 0.6937, 0.3478, 0.4121], ["Nb", 0.1161, 0.5042, 0.9185], ["O", 0.958, 0.7432, 0.8894], ["Nb", 0.9441, 0.2991, 0.585], ["Nb", 0.658, 0.9983, 0.8705], ["O", 0.7526, 0.6798, 0.9127], ["Nb", 0.3825, 0.3928, 0.9323], ["O", 0.5187, 0.3894, 0.8617], ["O", 0.8553, 0.5855, 0.5095], ["O", 0.7784, 0.476, 0.8777], ["O", 0.8162, 0.9321, 0.4562], ["O", 0.6105, 0.2032, 0.5263], ["Nb", 0.6321, 0.0515, 0.4198], ["O", 0.9186, 0.3652, 0.8226], ["O", 0.4141, 0.6829, 0.8888], ["O", 0.4909, 0.4743, 0.4192], ["O", 0.9038, 0.5869, 0.8391], ["O", 0.7692, 0.1046, 0.8742], ["Nb", 0.7428, 0.6581, 0.4771], ["O", 0.0497, 0.5392, 0.4415], ["O", 0.5949, 0.6764, 0.3796], ["Nb", 0.0652, 0.0747, 0.8608], ["Nb", 0.2715, 0.5656, 0.5011], ["O", 0.0075, 0.2208, 0.4413], ["O", 0.6314, 0.9254, 0.3912], ["O", 0.1602, 0.6611, 0.9958], ["O", 0.8128, 0.2635, 0.6811], ["O", 0.9497, 0.3404, 0.6294], ["O", 0.1037, 0.1347, 0.3821], ["O", 0.6382, 0.1921, 0.9805], ["O", 0.9988, 0.9897, 0.42], ["O", 0.5524, 0.1191, 0.8714], ["Nb", 0.9124, 0.4568, 0.7482], ["O", 0.0379, 0.2413, 0.6999], ["Nb", 0.3201, 0.8234, 0.823], ["O", 0.8219, 0.2136, 0.5713], ["O", 0.3167, 0.5358, 0.5386], ["O", 0.9313, 0.9241, 0.9295], ["O", 0.2424, 0.0309, 0.9482], ["O", 0.0018, 0.1304, 0.9069], ["Nb", 0.7842, 0.4025, 0.8399], ["O", 0.2666, 0.1248, 0.4178], ["Nb", 0.7338, 0.2863, 0.9547], ["Nb", 0.9679, 0.4877, 0.5133], ["Nb", 0.0238, 0.3838, 0.437], ["O", 0.2307, 0.6971, 0.8216], ["Nb", 0.2348, 0.0691, 0.7876], ["O", 0.9505, 0.3904, 0.4795], ["O", 0.5363, 0.7792, 0.9456], ["O", 0.8912, 0.8867, 0.3771], ["O", 0.1237, 0.566, 0.8706], ["O", 0.3144, 0.8967, 0.8608], ["O", 0.0179, 0.7764, 0.4274], ["O", 0.3011, 0.824, 0.9241], ["O", 0.0977, 0.4951, 0.802], ["O", 0.2711, 0.468, 0.9086], ["O", 0.932, 0.4571, 0.7025], ["O", 0.1063, 0.8377, 0.9628], ["Nb", 0.6199, 0.7729, 0.833], ["Nb", 0.6899, 0.9365, 0.4879], ["Nb", 0.2436, 0.7225, 0.9607], ["O", 0.3932, 0.3865, 0.9779], ["Nb", 0.1358, 0.2164, 0.9252], ["O", 0.3802, 0.1517, 0.491], ["O", 0.2034, 0.1095, 0.889], ["O", 0.0911, 0.1989, 0.9665], ["O", 0.8887, 0.5993, 0.7702], ["O", 0.0871, 0.6265, 0.3797], ["O", 0.3742, 0.6878, 0.4922], ["Nb", 0.3176, 0.4327, 0.4256], ["O", 0.5524, 0.2977, 0.4673], ["O", 0.0809, 0.3468, 0.9097], ["O", 0.8693, 0.3166, 0.9714], ["O", 0.6732, 0.4182, 0.9659], ["Nb", 0.7161, 0.1181, 0.5507], ["O", 0.4677, 0.7867, 0.8173], ["O", 0.7193, 0.5027, 0.8099], ["Nb", 0.1298, 0.2435, 0.7388], ["O", 0.3335, 0.8271, 0.9863], ["O", 0.6727, 0.6685, 0.9834], ["O", 0.4399, 0.8613, 0.3829], ["O", 0.3462, 0.3389, 0.3914], ["O", 0.6055, 0.9045, 0.4479], ["O", 0.6349, 0.6881, 0.4471], ["Nb", 0.9354, 0.3257, 0.6762], ["Nb", 0.0919, 0.1041, 0.4287], ["O", 0.8532, 0.7123, 0.4549], ["O", 0.142, 0.0271, 0.8245], ["O", 0.5668, 0.1302, 0.3833], ["O", 0.175, 0.3587, 0.4316], ["O", 0.9574, 0.5388, 0.9112], ["O", 0.1851, 0.3738, 0.8406], ["Nb", 0.3303, 0.7641, 0.4551], ["Nb", 0.1175, 0.6637, 0.4214], ["O", 0.4828, 0.4962, 0.9144], ["Nb", 0.5806, 0.7832, 0.4117], ["Nb", 0.4658, 0.5421, 0.8702], ["O", 0.802, 0.1161, 0.9449], ["O", 0.353, 0.1332, 0.7982], ["O", 0.8957, 0.7315, 0.9628], ["Nb", 0.5835, 0.2675, 0.8814], ["O", 0.1401, 0.4736, 0.9603], ["Nb", 0.8644, 0.6207, 0.885], ["O", 0.7295, 0.8953, 0.9666], ["O", 0.1321, 0.6727, 0.9272], ["O", 0.7035, 0.2875, 0.9101], ["Nb", 0.4587, 0.811, 0.9092], ["Nb", 0.0421, 0.8214, 0.9205], ["O", 0.2371, 0.7745, 0.4136], ["Nb", 0.1946, 0.5431, 0.8341], ["O", 0.4298, 0.9748, 0.9099], ["O", 0.1083, 0.5429, 0.5103], ["O", 0.3514, 0.5244, 0.8411], ["O", 0.6834, 0.7273, 0.7935], ["O", 0.0556, 0.2197, 0.5788], ["O", 0.6709, 0.1015, 0.4649], ["O", 0.4802, 0.0885, 0.4419], ["O", 0.9421, 0.9931, 0.8649], ["O", 0.7577, 0.7767, 0.4061], ["O", 0.2343, 0.3287, 0.7294], ["Nb", 0.5413, 0.149, 0.4887], ["O", 0.2774, 0.2686, 0.9311], ["O", 0.1922, 0.0989, 0.7434], ["Nb", 0.8014, 0.6299, 0.807], ["O", 0.1706, 0.0623, 0.4662], ["O", 0.0329, 0.2089, 0.8434], ["O", 0.6979, 0.499, 0.4685], ["O", 0.7621, 0.1132, 0.4074], ["O", 0.5649, 0.8455, 0.8764], ["O", 0.1278, 0.9108, 0.8954], ["O", 0.6949, 0.285, 0.8447], ["O", 0.4829, 0.2828, 0.9165], ["O", 0.7024, 0.789, 0.5014], ["O", 0.6494, 0.0488, 0.5797], ["Nb", 0.3282, 0.0676, 0.4564], ["Nb", 0.7499, 0.7546, 0.9532], ["O", 0.9514, 0.4169, 0.5533], ["O", 0.773, 0.0135, 0.521], ["O", 0.1987, 0.6787, 0.4647], ["O", 0.76, 0.7172, 0.8484], ["O", 0.5566, 0.9997, 0.5047], ["O", 0.3346, 0.6056, 0.9599], ["O", 0.444, 0.7223, 0.4293], ["O", 0.1434, 0.2218, 0.7887], ["Nb", 0.2772, 0.9798, 0.908], ["O", 0.571, 0.6242, 0.8499], ["Nb", 0.8826, 0.8516, 0.4238], ["O", 0.7362, 0.9344, 0.9036], ["O", 0.2833, 0.9129, 0.7886], ["O", 0.7921, 0.3906, 0.7534], ["O", 0.2652, 0.5568, 0.4103]]}, "structure_after_r2scan": {"lattice_angstrom": [[12.219, 0.0, 0.0], [0.0, 12.219, 0.0], [0.0, 0.0, 41.849]], "sites_fractional": [["In", 0.9978, 0.0078, 0.3613], ["In", 0.2537, 0.2097, 0.3715], ["In", 0.0069, 0.4909, 0.3584], ["In", 0.2987, 0.7836, 0.3676], ["In", 0.5066, 0.9869, 0.3569], ["In", 0.7142, 0.2262, 0.3737], ["In", 0.518, 0.5247, 0.3685], ["In", 0.7679, 0.7801, 0.3579], ["As", 0.1395, 0.3569, 0.3305], ["As", 0.3718, 0.1175, 0.3271], ["As", 0.1355, 0.8739, 0.3317], ["As", 0.3727, 0.6231, 0.3312], ["As", 0.6245, 0.3755, 0.3334], ["As", 0.8648, 0.1396, 0.3308], ["As", 0.6337, 0.8757, 0.3189], ["As", 0.8724, 0.6213, 0.3281], ["In", 0.0008, 0.2522, 0.2931], ["In", 0.2452, 0.9964, 0.2913], ["In", 0.0048, 0.7503, 0.2936], ["In", 0.247, 0.4956, 0.2934], ["In", 0.4993, 0.2534, 0.2938], ["In", 0.7611, 0.0123, 0.2901], ["In", 0.4951, 0.7421, 0.2915], ["In", 0.7455, 0.4959, 0.2925], ["As", 0.125, 0.125, 0.2555], ["As", 0.375, 0.375, 0.2555], ["As", 0.125, 0.625, 0.2555], ["As", 0.375, 0.875, 0.2555], ["As", 0.625, 0.125, 0.2555], ["As", 0.875, 0.375, 0.2555], ["As", 0.625, 0.625, 0.2555], ["As", 0.875, 0.875, 0.2555], ["In", 0.0, 0.0, 0.219], ["In", 0.25, 0.25, 0.219], ["In", 0.0, 0.5, 0.219], ["In", 0.25, 0.75, 0.219], ["In", 0.5, 0.0, 0.219], ["In", 0.75, 0.25, 0.219], ["In", 0.5, 0.5, 0.219], ["In", 0.75, 0.75, 0.219], ["As", 0.125, 0.375, 0.1825], ["As", 0.375, 0.125, 0.1825], ["As", 0.125, 0.875, 0.1825], ["As", 0.375, 0.625, 0.1825], ["As", 0.625, 0.375, 0.1825], ["As", 0.875, 0.125, 0.1825], ["As", 0.625, 0.875, 0.1825], ["As", 0.875, 0.625, 0.1825], ["In", 0.0, 0.25, 0.146], ["In", 0.25, 0.0, 0.146], ["In", 0.0, 0.75, 0.146], ["In", 0.25, 0.5, 0.146], ["In", 0.5, 0.25, 0.146], ["In", 0.75, 0.0, 0.146], ["In", 0.5, 0.75, 0.146], ["In", 0.75, 0.5, 0.146], ["As", 0.125, 0.125, 0.1095], ["As", 0.375, 0.375, 0.1095], ["As", 0.125, 0.625, 0.1095], ["As", 0.375, 0.875, 0.1095], ["As", 0.625, 0.125, 0.1095], ["As", 0.875, 0.375, 0.1095], ["As", 0.625, 0.625, 0.1095], ["As", 0.875, 0.875, 0.1095], ["In", 0.9966, 0.0035, 0.0738], ["In", 0.2548, 0.243, 0.0723], ["In", 0.9985, 0.5008, 0.0735], ["In", 0.2526, 0.7499, 0.0704], ["In", 0.4967, 0.9994, 0.0718], ["In", 0.7519, 0.2502, 0.0731], ["In", 0.4978, 0.5032, 0.075], ["In", 0.7434, 0.7572, 0.0708], ["As", 0.1275, 0.3724, 0.0385], ["As", 0.3715, 0.1173, 0.0313], ["As", 0.1189, 0.8844, 0.0368], ["As", 0.3865, 0.6216, 0.0355], ["As", 0.6293, 0.3877, 0.0396], ["As", 0.8755, 0.1253, 0.0359], ["As", 0.6203, 0.8879, 0.0322], ["As", 0.8735, 0.6247, 0.0364], ["In", 0.0085, 0.249, 0.0017], ["In", 0.2473, 0.9797, 0.9941], ["In", 0.0072, 0.7448, 0.0005], ["In", 0.241, 0.5022, 0.0011], ["In", 0.5107, 0.2568, 0.0053], ["In", 0.7421, 0.0296, 0.9946], ["In", 0.5031, 0.751, 0.9947], ["In", 0.7302, 0.5243, 0.9989], ["Nb", 0.6129, 0.4047, 0.4431], ["O", 0.9555, 0.3962, 0.3986], ["Nb", 0.0845, 0.2912, 0.8136], ["O", 0.0398, 0.3118, 0.7613], ["O", 0.6796, 0.8976, 0.8357], ["Nb", 0.8576, 0.0085, 0.9107], ["O", 0.3361, 0.9113, 0.4651], ["O", 0.3237, 0.4496, 0.4716], ["O", 0.6954, 0.3442, 0.4122], ["Nb", 0.112, 0.4748, 0.9225], ["O", 0.9751, 0.7028, 0.8837], ["Nb", 0.9552, 0.2846, 0.5839], ["Nb", 0.6391, 0.9586, 0.8745], ["O", 0.7674, 0.6564, 0.9097], ["Nb", 0.3864, 0.3455, 0.9308], ["O", 0.5593, 0.362, 0.8607], ["O", 0.8553, 0.5787, 0.5108], ["O", 0.7901, 0.4426, 0.8749], ["O", 0.8188, 0.9268, 0.4585], ["O", 0.6133, 0.1986, 0.5271], ["Nb", 0.6334, 0.0455, 0.4214], ["O", 0.9283, 0.3337, 0.8189], ["O", 0.4145, 0.6438, 0.8856], ["O", 0.4923, 0.4709, 0.4196], ["O", 0.9096, 0.5509, 0.8356], ["O", 0.7508, 0.0699, 0.8817], ["Nb", 0.7444, 0.6529, 0.4787], ["O", 0.0544, 0.5326, 0.4411], ["O", 0.5987, 0.6739, 0.3808], ["Nb", 0.0595, 0.0399, 0.8619], ["Nb", 0.2714, 0.5581, 0.5012], ["O", 0.0063, 0.2163, 0.4419], ["O", 0.6308, 0.9197, 0.3923], ["O", 0.1557, 0.6578, 0.9976], ["O", 0.8407, 0.2126, 0.6798], ["O", 0.968, 0.3121, 0.6291], ["O", 0.1024, 0.1294, 0.3835], ["O", 0.652, 0.1826, 0.9816], ["O", 0.0031, 0.9829, 0.4232], ["O", 0.5524, 0.0873, 0.867], ["Nb", 0.9269, 0.4134, 0.7482], ["O", 0.066, 0.2089, 0.6986], ["Nb", 0.3304, 0.7768, 0.8233], ["O", 0.8279, 0.2045, 0.5719], ["O", 0.3172, 0.5241, 0.5383], ["O", 0.9168, 0.8685, 0.9251], ["O", 0.2413, 0.0084, 0.9445], ["O", 0.0058, 0.0862, 0.9106], ["Nb", 0.7944, 0.3709, 0.8364], ["O", 0.2673, 0.1161, 0.4185], ["Nb", 0.7512, 0.2681, 0.9545], ["Nb", 0.9697, 0.4824, 0.5143], ["Nb", 0.0252, 0.3778, 0.4366], ["O", 0.2516, 0.645, 0.8241], ["Nb", 0.2315, 0.0193, 0.7893], ["O", 0.9562, 0.3875, 0.4801], ["O", 0.511, 0.7573, 0.9439], ["O", 0.8901, 0.8883, 0.3792], ["O", 0.1331, 0.5168, 0.8725], ["O", 0.322, 0.8517, 0.8611], ["O", 0.0172, 0.7672, 0.4275], ["O", 0.2929, 0.8005, 0.9219], ["O", 0.1117, 0.4534, 0.8036], ["O", 0.2655, 0.4326, 0.9174], ["O", 0.9419, 0.4137, 0.7028], ["O", 0.0998, 0.8196, 0.9593], ["Nb", 0.6325, 0.7408, 0.8322], ["Nb", 0.691, 0.9319, 0.4899], ["Nb", 0.241, 0.7179, 0.9623], ["O", 0.4125, 0.3525, 0.9741], ["Nb", 0.1379, 0.1737, 0.9281], ["O", 0.3834, 0.1479, 0.4924], ["O", 0.2029, 0.0823, 0.8866], ["O", 0.1086, 0.1577, 0.9715], ["O", 0.8965, 0.5574, 0.7676], ["O", 0.0887, 0.6218, 0.3793], ["O", 0.3722, 0.6817, 0.4932], ["Nb", 0.3199, 0.428, 0.4251], ["O", 0.5556, 0.2922, 0.4674], ["O", 0.0855, 0.3087, 0.9171], ["O", 0.8914, 0.2902, 0.9678], ["O", 0.7001, 0.4049, 0.9642], ["Nb", 0.7174, 0.1142, 0.5522], ["O", 0.4795, 0.7579, 0.8155], ["O", 0.7253, 0.4725, 0.8071], ["Nb", 0.1471, 0.2008, 0.7391], ["O", 0.33, 0.8236, 0.9858], ["O", 0.6774, 0.6683, 0.9758], ["O", 0.4385, 0.8604, 0.3841], ["O", 0.35, 0.3317, 0.3918], ["O", 0.6083, 0.8996, 0.4493], ["O", 0.6361, 0.6839, 0.4484], ["Nb", 0.957, 0.2867, 0.6752], ["Nb", 0.0931, 0.1003, 0.4301], ["O", 0.8548, 0.7097, 0.4575], ["O", 0.1318, 0.9866, 0.8258], ["O", 0.5699, 0.1246, 0.3845], ["O", 0.1753, 0.3521, 0.4297], ["O", 0.9588, 0.5073, 0.9113], ["O", 0.1952, 0.3259, 0.8413], ["Nb", 0.3293, 0.7599, 0.4561], ["Nb", 0.1197, 0.6573, 0.421], ["O", 0.4793, 0.4593, 0.9118], ["Nb", 0.5829, 0.7787, 0.4134], ["Nb", 0.4845, 0.5017, 0.8687], ["O", 0.8105, 0.0878, 0.947], ["O", 0.3519, 0.0744, 0.8019], ["O", 0.9026, 0.6985, 0.9615], ["Nb", 0.6075, 0.2293, 0.8796], ["O", 0.118, 0.4603, 0.9654], ["Nb", 0.8676, 0.5878, 0.8831], ["O", 0.7618, 0.8781, 0.9735], ["O", 0.1325, 0.647, 0.9269], ["O", 0.7176, 0.2602, 0.9104], ["Nb", 0.4452, 0.7741, 0.9055], ["Nb", 0.0482, 0.7849, 0.9157], ["O", 0.2379, 0.7704, 0.4143], ["Nb", 0.207, 0.4943, 0.8366], ["O", 0.4313, 0.9481, 0.9057], ["O", 0.109, 0.5399, 0.5112], ["O", 0.3645, 0.4671, 0.8442], ["O", 0.6936, 0.6985, 0.792], ["O", 0.0626, 0.2031, 0.5743], ["O", 0.6735, 0.0946, 0.4666], ["O", 0.4821, 0.0836, 0.443], ["O", 0.9273, 0.9712, 0.8662], ["O", 0.7603, 0.774, 0.4082], ["O", 0.2601, 0.2787, 0.7333], ["Nb", 0.5431, 0.1451, 0.4897], ["O", 0.2847, 0.2245, 0.93], ["O", 0.2002, 0.0528, 0.7448], ["Nb", 0.8115, 0.5974, 0.8038], ["O", 0.1734, 0.0685, 0.4685], ["O", 0.0334, 0.1767, 0.8449], ["O", 0.6997, 0.4942, 0.4685], ["O", 0.7626, 0.1079, 0.4093], ["O", 0.5644, 0.8082, 0.8761], ["O", 0.1248, 0.8877, 0.8918], ["O", 0.7197, 0.2445, 0.8427], ["O", 0.4951, 0.247, 0.9106], ["O", 0.7022, 0.7837, 0.5027], ["O", 0.6499, 0.0492, 0.5821], ["Nb", 0.3287, 0.0642, 0.4578], ["Nb", 0.7715, 0.7556, 0.9487], ["O", 0.9582, 0.4068, 0.5537], ["O", 0.7725, 0.0057, 0.5235], ["O", 0.1992, 0.6731, 0.4647], ["O", 0.7728, 0.6869, 0.8464], ["O", 0.557, 0.9949, 0.5059], ["O", 0.3254, 0.5966, 0.963], ["O", 0.4446, 0.7207, 0.4306], ["O", 0.1482, 0.1742, 0.7896], ["Nb", 0.2798, 0.956, 0.9043], ["O", 0.5825, 0.5993, 0.8492], ["Nb", 0.8855, 0.8489, 0.4256], ["O", 0.721, 0.8988, 0.9107], ["O", 0.2728, 0.8611, 0.7907], ["O", 0.8094, 0.343, 0.7551], ["O", 0.2672, 0.5521, 0.4097]]}, "definitions": "The barrier for holes is the channel's valence edge less the insulator's, and that for electrons is the insulator's conduction edge less the channel's. By our own rule, the glass's valence edge passes over one filled level for every 20 anions, which in oxides usually puts it 0.2 to 0.7 eV under the highest, and with nitrogen can put it further. Its conduction edge passes over up to as many empty levels that are spread over fewer than ten atoms.", "run_times": ["r²SCAN and HSE06 on the channel's crystal in our DFT code (8 atoms): 52 s on 16 vCPUs (AMD EPYC).", "melt, quench and vibrations of the glass with PET-MAD, 6 runs (98 atoms): 1,696 to 1,790 s each on 4 vCPUs (Intel Xeon).", "r²SCAN relaxation of the glass in our DFT code, 6 runs (98 atoms): 217 to 749 s each on 16 vCPUs (AMD EPYC, Intel Xeon).", "levels of the glass in our DFT code, once with HSE06 and twice with dielectric-dependent PBE0, 6 runs (98 atoms): 242 to 459 s each on 16 vCPUs (AMD EPYC).", "melt and quench of the insulator on the channel with PET-MAD, 10 runs (247 atoms): 518 to 1,305 s each on 16 vCPUs (AMD EPYC, Intel Xeon).", "r²SCAN relaxation of the stack in our DFT code, 10 runs (247 atoms): 388 to 984 s each on 16 vCPUs (AMD EPYC, Intel Xeon)."]}